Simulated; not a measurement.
{"material": "amorphous Zr₇₆Ta₁₃Nb₁₁ oxide", "family": "optical oxide films and glasses", "design": {"base": "Zr", "second": "Ta", "second_percent": 13, "third": "Nb", "third_percent": 11, "fourth": null, "fourth_percent": 0}, "nominal_atomic_percent": {"Nb": 3.53, "O": 67.95, "Ta": 4.17, "Zr": 24.36}, "method": "The learned potential PET-MAD-S 1.6 cooled 6 melts of about 102 atoms (starting temperature 3300 to 4100 K) at 73 to 89 K/ps, with its pressure corrected to DFT's, to 45% of their starting temperature, and then to 300 K in a few ps. r²SCAN+rVV10 then relaxed each glass's atoms and volume at 0 K. Springs kept the hot anions from pairing. So fast a quench leaves more disorder than a real glass has, and the composition may really crystallise or unmix. VASP then calculated the cells in r²SCAN+rVV10 at one k-point, without spin. A cell counts as relaxed if no force is over 0.15 eV/Å. A learned potential proposes how the ions follow a strain or a field, and directions in which it slides are pinned. That can leave one cell's modulus a fifth too high. The moduli are Voigt's averages, an upper bound. Neighbours are counted within 1.32 times the cation's usual distance to its three nearest anions, and their means are over the cations. The mean bond length averages each kind of bond's median. The formation energy is from the elements' crystals and molecules, whose runs had their own cutoff and k-meshes, with no correction. The electrons' responses are plain r²SCAN's. The spectrum is of independent electrons on a finer mesh, with the empty bands raised by HSE06's shift. Tauc's line is fitted where α is 30,000 to 200,000 per cm, and no gap is given where it ends well below the cells' lowest transitions. The index is at 633 nm, from ε∞ in a finite field, with that spectrum's dispersion.", "check_against_measurements": {"summary": "Against measurements on dense films and bulk glasses of oxides and oxynitrides, this method's mean error, and its root-mean-square error in a change, were: density 1% low and 5% (45 cases); Young's modulus 18% low and 21% (29 cases); index 1% high and 3% (34 cases); dielectric constant κ 3% low and 37% (76 cases); Tauc gap 13% low and 23% (31 cases, and 1 with no value). Over amorphous materials of all sorts, they were 1% high and 2% for 50 bond lengths, and 1% high and 13% for 53 coordination numbers. No formation energy or thermal conductivity was compared.", "properties": {"density": {"bar": "met", "least_change_taken_as_resolved": "12%"}, "Young's modulus": {"bar": "missed, with an error in a change of 21% (23% among films), against a bar of 11% and 64% for predicting no change", "least_change_taken_as_resolved": "26%"}, "refractive index": {"bar": "missed, with an error in a change of 4.1% among films, against a bar of 3.5% and 19% for predicting no change", "least_change_taken_as_resolved": "7%"}, "dielectric constant κ": {"bar": "missed, with an error in a change of 37% (45% among films), against a bar of 15% and 90% for predicting no change", "least_change_taken_as_resolved": "57%"}, "Tauc gap": {"bar": "missed, with an error in a change of 23%, against a bar of 9% and 39% for predicting no change", "least_change_taken_as_resolved": "26%"}, "mean bond length": {"bar": "missed, with an error in a change of 2.7% among films, against a bar of 2% and 22% for predicting no change", "least_change_taken_as_resolved": "4%"}, "mean coordination number": {"bar": "missed, with an error in a change of 13% (15% among films), against a bar of 10% and 69% for predicting no change", "least_change_taken_as_resolved": "17%"}}}, "known_limit": "In the comparison with measurements, five of nine films with much La or Zr had a calculated κ of 1.6 to 1.8 times the measured one, though two of LaLuO₃ had a third too little. So a rise in κ that comes from adding either may not be real.", "density_g_per_cm3": {"mean": 5.679, "standard_error": 0.059, "cells": 6}, "youngs_modulus_gpa": {"mean": 119.385, "standard_error": 4.002, "cells": 6}, "refractive_index": {"mean": 2.175, "standard_error": 0.016, "cells": 4}, "static_dielectric_constant": {"mean": 21.95, "standard_error": 0.727, "cells": 4}, "tauc_gap_ev": {"mean": 4.699, "standard_error": 0.09, "cells": 4}, "mean_coordination": {"mean": 6.31, "standard_error": 0.047, "cells": 6}, "mean_bond_length_angstrom": {"mean": 2.092, "standard_error": 0.005, "cells": 6}, "formation_energy_ev_per_atom": {"mean": -3.465, "standard_error": 0.003, "cells": 6}, "reuss_lower_bound_on_youngs_modulus_gpa": 109.615, "neighbours": {"Nb": {"O": {"number": 5.682, "median_distance_angstrom": 1.963}}, "O": {"Nb": {"number": 0.299, "median_distance_angstrom": 1.963}, "Ta": {"number": 0.368, "median_distance_angstrom": 1.981}, "Zr": {"number": 2.306, "median_distance_angstrom": 2.127}}, "Ta": {"O": {"number": 5.923, "median_distance_angstrom": 1.981}}, "Zr": {"O": {"number": 6.47, "median_distance_angstrom": 2.127}}}, "spectrum": {"note": "Near and below the gap it includes the defect states that so fast a quench leaves.", "photon_energy_ev": [3.7, 4.2, 4.7, 5.2, 5.7, 6.2, 6.7, 7.2, 7.7], "epsilon_2": [0.0, 0.0, 0.052, 0.452, 1.653, 3.346, 4.865, 5.751, 5.93]}, "notes_on_the_results": {"remarks": ["HSE06's highest filled and lowest empty levels at Γ, which may be a defect's, lie 4.46, 4.68, 4.57, 4.58 eV apart in the cells. It puts the six levels on each side of the gap 1.10 eV further apart, on average, than r²SCAN does.", "Tauc's line is fitted to the cells' mean r²SCAN spectrum of independent electrons, raised by that much, where α is 30,000 to 200,000 cm⁻¹. α first reaches 10,000 cm⁻¹ at 4.85 eV and 100,000 cm⁻¹ at 5.50 eV.", "The cells' own indices are 2.213, 2.172, 2.179, 2.135, and those cells' mean density is 5.669 g/cm³."]}, "run_times": ["melt and quench on the learned potential PET-MAD-S 1.6 (with VASP's single points, to correct its pressure), 6 runs (100 to 103 atoms): 6,651 to 7,419 s each on 4 vCPUs (AMD EPYC).", "r²SCAN+rVV10 relaxation in VASP, 6 runs (100 to 103 atoms): 560 to 1,359 s each on 16 vCPUs (AMD EPYC, Intel Xeon).", "r²SCAN response to a field in VASP, 4 runs (100 to 103 atoms): 1,219 to 3,353 s each on 16 vCPUs (AMD EPYC, Intel Xeon).", "r²SCAN+rVV10 force constants in VASP, 4 runs (100 to 103 atoms): 613 to 800 s each on 16 vCPUs (AMD EPYC).", "r²SCAN+rVV10 elastic constants in VASP, 6 runs (100 to 103 atoms): 814 to 1,686 s each on 16 vCPUs (AMD EPYC, Intel Xeon).", "HSE06 levels in VASP, 4 runs (100 to 103 atoms): 349 to 423 s each on 16 vCPUs (AMD EPYC, Intel Xeon).", "r²SCAN optical spectrum in VASP, 4 runs (100 to 103 atoms): 859 to 1,575 s each on 16 vCPUs (AMD EPYC, Intel Xeon)."]}